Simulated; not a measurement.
{"capacitor": "A film of tetragonal (P4mm) PbZr₀.₅Ti₀.₅O₃ (001), 17 cation planes thick, ending in (Zr,Ti)O₂, at the polar bulk's lattice, between Rh(001) electrodes", "model": "It's a periodic stack at 0 K, which starts as one domain with abrupt, coherent interfaces, though the search may move their outermost anions. One slab of the electrode joins the film's top to the next image's bottom, which shorts the capacitor. The cell's area is 31.8 Å², each plane has 2 of the film's cations, and the electrodes are strained onto it. The alloy is one ordered arrangement, with the same composition in every layer, so its gap can differ from a random alloy's. All but three planes at each face of the film move sideways as one, so in its middle the octahedra can't tilt, nor the film polarise in its plane. Each electrode is centred on the fourfold axis of a simple perovskite's cell, and the stack is held to whatever symmetry it has.", "method": "Plane-wave PAW DFT in VASP 6.6.1 at 520 eV, with 8 irreducible k-points, Gaussian smearing of 0.15 eV and no spin. For each face the learned potential PET-MAD proposed structures, from the registries that keep a simple perovskite's fourfold axis, at one orientation of the electrode. Where it found several low ones, they were ranked by three DFT steps each, in a film of 9 cation planes whose middle was held as in the bulk. The whole stack's atoms and its third cell vector were then relaxed in r²SCAN+rVV10, with PET-MAD proposing the steps. Every other method is a single point on that structure. A barrier is the distance from the Fermi level to the film's band edge, extrapolated to its outermost cations along the straight line of the electrostatic potential at its middle's atoms, whose slope is the field. In a polar (001) fluorite that line is fitted with a tail from each face, which falls to 31% a plane, so its field is the one that the middle would have without the faces' distortions. r²SCAN+rVV10's edges are those of a crystal that repeats the film's middle, on a Γ-centred mesh and without spin–orbit coupling. Each other method's edges are those, moved by its difference from r²SCAN+rVV10 in the bulk. r²SCAN+rVV10, PBEsol, LDA and RPBE, whose gaps are too small, are each self-consistent in the whole stack, as is TASK, whose gap is wider. The values with HSE06's edges keep r²SCAN+rVV10's potential and Fermi level in the stack. HSE06's shift of the bulk's edges is calculated with the PAW file Pb_d, and everything else with Pb_d_GW. The polarisation is the Berry phase of the crystal that repeats the middle, and the displacement field adds the electrons' response to the film's field, by PBEsol's optical permittivity. A layer's offset is null where it lacks a fifth or more of the bulk's anions. A contact is a pair within 1.2 times the sum of its covalent radii, and isn't a bond where anions lie between two metals.", "known_errors": "These ideal interfaces miss our marks against measured ones, which are rough, oxidised and full of defects. Our 52 barriers with HSE06's edges are a mean of 0.6 eV (28%) off, counting three that we couldn't calculate as wholly wrong, and their changes between electrodes 0.47 eV (94%), with 71% of signs right. In GaN the Fermi level always came out too near the valence band, by up to 1.2 eV. In our own tests, HSE06 in the whole stack differed from its edges alone by a mean of 0.15 eV, and by up to 0.7 (25%). An electrode twice as thick moved two stacks' barriers by up to 0.07 eV (3%), and Quantum ESPRESSO matched VASP's PBEsol barriers to a mean of 0.01 eV (under 1%). The barriers' changes on switching also miss our mark. Eight are a mean of 0.7 eV (130%) from measured ones, which is worse than guessing no change. SrRuO₃'s screening length on BaTiO₃ is 2.1 and 3.4 times two measured ones. An electrode twice as thick moved two stacks' changes by 0.05 eV (14 and 10%). Faces of nearly the same energy can have very different barriers, and the search can miss a lower one. Between HfO₂, Hf₀.₅Zr₀.₅O₂ and ZrO₂ on one electrode, beyond the usual shift between those films, 30% of the barriers differed by over 0.25 eV (14% of their mean), and the worst by 2.5 eV, which can reverse the change on switching. So such a difference may come from the face that was found, and not from the film or electrode.", "numerical_checks": "The relaxation took 11 DFT points, and left a largest force of 0.012 eV/Å. A single point with spin ended with no moment over 0.05 µB. A finer k-mesh moves PBEsol's barriers by up to 0.011 eV (0.4% of its gap), and the voltage across the film from -0.869 to -0.864 V (by 1%).", "doubts": ["The electrode is strained by up to 6.0%.", "Some of these results are doubtful; see the notes after them."], "the_film's_bulk": {"lattice": "stress-free", "atoms_in_its_cell": 10, "that_cell's_r²SCAN+rVV10_edges_A": [5.64, 5.64, 4.257], "angles_deg": [90.0, 90.0, 90.0], "gaps_eV": {"r²SCAN+rVV10": 2.8, "PBEsol": 2.39, "LDA": 2.34, "RPBE": 2.49, "TASK": 3.41, "HSE06": 3.51}, "the_polar_phase's_r²SCAN+rVV10_polarisation_across_the_film_uC_per_cm2": 84.5, "its_PBEsol_optical_permittivity": 6.25}, "the_electrodes": {"crystal": "fcc Rh", "face": "Rh(001)", "r²SCAN+rVV10_bulk_a_b_c_A": [3.795, 3.795, 3.795], "principal_strains_to_fit_the_film_percent": [-6.0, -6.0], "atomic_planes": 5, "atoms_in_its_first_plane": {"Rh": 5}}, "on_switching": {"about": "The downward state is the upward one inverted. Each electrode starts from one registry in both polarities, but this stack has no rotation axis to hold it, so its faces can slide and distort as they relax. The effective screening length is ε₀ times the barrier's change over the displacement field's, and is negative where that bonding outweighs the imperfect screening.", "either_electrode": {"electron_barrier_with_the_polarisation_pointing_away_less_towards_it_eV": {"r²SCAN+rVV10": 0.98, "PBEsol": 0.87, "LDA": 0.87, "RPBE": 0.9, "TASK": 1.11, "the_methods_agree_in_sign": "yes", "PBEsol_on_a_finer_k-mesh": 0.86}, "r²SCAN+rVV10_effective_screening_length_A": 0.057}}, "polarised_upwards": {"outcome": "It stays polar, with 92% of the bulk's polarisation across its middle.", "between_the_outermost_cation_planes_A": 33.79, "barriers_at_the_bottom_and_top_eV": {"HSE06's edges on r²SCAN+rVV10's line-up": {"for_electrons": [1.78, 0.8], "for_holes": [1.75, 2.73]}, "r²SCAN+rVV10": {"for_electrons": [1.47, 0.49], "for_holes": [1.34, 2.32]}, "PBEsol": {"for_electrons": [1.2, 0.33], "for_holes": [1.2, 2.07]}, "LDA": {"for_electrons": [1.16, 0.29], "for_holes": [1.19, 2.06]}, "RPBE": {"for_electrons": [1.26, 0.35], "for_holes": [1.24, 2.15]}, "TASK": {"for_electrons": [1.74, 0.63], "for_holes": [1.67, 2.79]}, "PBEsol_on_a_finer_k-mesh": {"for_electrons": [1.21, 0.34], "for_holes": [1.2, 2.06]}}, "upward_field_in_the_film_MV_per_cm": {"r²SCAN+rVV10": -2.9, "PBEsol": -2.6, "LDA": -2.6, "RPBE": -2.7, "TASK": -3.3}, "r²SCAN+rVV10_in_the_middle": {"upward_polarisation_of_its_structure_at_no_field_uC_per_cm2": 77.8, "upward_displacement_field_uC_per_cm2": 76.1, "strain_across_the_film_percent": -0.6}, "r²SCAN+rVV10_cation_planes_from_the_bottom": {"height_A": [0.0, 2.28, 4.21, 6.52, 8.44, 10.75, 12.67, 14.98, 16.89, 19.21, 21.13, 23.44, 25.35, 27.67, 29.58, 31.82, 33.79], "cations'_offset_above_their_layer's_anions_A": [0.3, 0.41, 0.33, 0.43, 0.33, 0.43, 0.33, 0.43, 0.33, 0.44, 0.33, 0.43, 0.33, 0.43, 0.33, 0.35, 0.34], "that_offset_in_the_bulk_A": [0.36, 0.48, 0.36, 0.48, 0.36, 0.48, 0.36, 0.48, 0.36, 0.48, 0.36, 0.48, 0.36, 0.48, 0.36, 0.48, 0.36], "states_at_the_Fermi_level_per_eV_and_cation": [0.063, 0.0069, 0.002, 0.00016, 6.8e-05, 6.8e-06, 3.7e-06, 5.5e-07, 5.9e-07, 1.6e-06, 8.2e-06, 2.2e-05, 0.00016, 0.00053, 0.0047, 0.016, 0.13], "cations'_mean_Bader_charge_e": [2.37, 1.41, 2.46, 1.4, 2.46, 1.4, 2.46, 1.4, 2.46, 1.4, 2.46, 1.4, 2.46, 1.4, 2.46, 1.38, 2.23]}, "r²SCAN+rVV10_interfaces": {"bottom": {"outermost_cations_to_the_electrode's_first_plane_A": 2.41, "that_plane's_buckling_A": 0.43, "outermost_non-metals'_heights_beyond_those_cations_A": {"O": [0.29, 0.3, 0.31, 0.31]}, "contacts_from_the_film_to_the_electrode": [{"pair": "O–Rh", "per_nm2": 12.6, "shortest_and_mean_A": [2.07, 2.07]}, {"pair": "Zr–Rh", "per_nm2": 15.7, "shortest_and_mean_A": [2.68, 3.21]}, {"pair": "Ti–Rh", "per_nm2": 12.6, "shortest_and_mean_A": [2.96, 3.0]}], "Bader_charge_of_the_electrode's_nearer_half_e_per_nm2": 1.74, "outermost_non-metals'_mean_Bader_charges_e": {"O": -1.16}, "search": "PET-MAD relaxed 2 structures, and DFT tried 2. In J/m² over the chosen one, as the mean of both polarities, they had 0.05, 0.00 in r²SCAN+rVV10, roughly, and -0.01, 0.00 on PET-MAD."}, "top": {"outermost_cations_to_the_electrode's_first_plane_A": 2.22, "that_plane's_buckling_A": 0.52, "outermost_non-metals'_heights_beyond_those_cations_A": {"O": [-0.56, -0.55, -0.13, -0.12]}, "contacts_from_the_film_to_the_electrode": [{"pair": "O–Rh", "per_nm2": 6.3, "shortest_and_mean_A": [2.14, 2.15]}, {"pair": "Zr–Rh", "per_nm2": 15.7, "shortest_and_mean_A": [2.54, 3.17]}, {"pair": "Ti–Rh", "per_nm2": 12.6, "shortest_and_mean_A": [2.65, 2.79]}], "Bader_charge_of_the_electrode's_nearer_half_e_per_nm2": -1.46, "outermost_non-metals'_mean_Bader_charges_e": {"O": -1.24}, "search": "PET-MAD relaxed 2 structures, and DFT tried 2. In J/m² over the chosen one, as the mean of both polarities, they had 0.05, 0.00 in r²SCAN+rVV10, roughly, and -0.01, 0.00 on PET-MAD."}}, "r²SCAN+rVV10_structure": {"formula": "Ti9O52Zr9Pb16Rh25", "cell_A": [[5.64, 0.0, 0.0], [0.0, 5.64, 0.0], [-1.128, 2.256, 46.574]], "only_these_atoms_are_printed": "those from 0.7 Å inside the outermost cations' planes to 3.7 Å outside", "atoms_x_y_z_A": "Rh 2.88 0.09 -2.74; Rh 0.68 4.60 -2.35; Rh 3.98 3.51 -2.34; Rh 5.08 1.18 -2.31; Rh 1.76 2.27 -2.31; O 1.07 4.51 -0.31; O 4.02 3.91 -0.31; O 4.62 1.21 -0.30; O 1.69 1.82 -0.29; Zr 2.84 0.02 -0.06; Ti 0.02 2.85 0.06; O 4.32 1.27 33.23; O 1.41 1.52 33.25; O 1.01 4.35 33.67; O 3.96 3.88 33.67; Zr 2.77 5.63 33.77; Ti 5.60 2.68 33.82; Rh 3.98 3.47 35.77; Rh 0.68 4.63 35.78; Rh 5.15 1.22 36.09; Rh 1.76 2.35 36.12; Rh 2.91 0.09 36.30"}}, "notes_on_the_results": {"doubts": ["In this stack, in LDA a band edge at a face is within 0.3 eV of the Fermi level or past it, which may pin that method there."]}, "run_times": ["r²SCAN+rVV10 relaxation of the film's bulk crystal in VASP (10 atoms): 1,257 s on 32 vCPUs (AMD EPYC).", "r²SCAN+rVV10, PBEsol, LDA, RPBE, TASK band edges of the film's bulk crystal in VASP (10 atoms): 85 s on 32 vCPUs (Intel Xeon).", "r²SCAN+rVV10, HSE06 band edges of the film's bulk crystal in VASP (10 atoms): 693 s on 32 vCPUs (Intel Xeon).", "r²SCAN+rVV10 Berry phases and PBEsol optical permittivity of the film's bulk crystal in VASP (10 atoms): 936 s on 32 vCPUs (AMD EPYC).", "r²SCAN+rVV10 relaxation of an electrode's bulk crystal in VASP (4 atoms): 387 s on 16 vCPUs (AMD EPYC).", "search for an interface's structure with the learned potential PET-MAD, 2 runs (61 atoms): 36 to 38 s each on 8 vCPUs (AMD EPYC).", "first relaxation of a capacitor with the learned potential PET-MAD, 3 runs (71 to 111 atoms): 16 to 18 s each on 8 vCPUs (AMD EPYC).", "r²SCAN+rVV10 relaxation of a capacitor in VASP, with steps from PET-MAD, 4 runs (71 to 111 atoms): 2,138 to 17,139 s each on 32 vCPUs (AMD EPYC, Intel Xeon).", "r²SCAN+rVV10 single point of a capacitor in VASP, with Bader charges by critic2 (111 atoms): 2,858 s on 32 vCPUs (AMD EPYC).", "PBEsol, LDA, RPBE single points of a capacitor in VASP (111 atoms): 3,373 s on 32 vCPUs (AMD EPYC).", "PBEsol single point of a capacitor in VASP (111 atoms): 2,036 s on 32 vCPUs (AMD EPYC).", "r²SCAN+rVV10 single point of a capacitor with spin in VASP, with no result as it ran out of memory: 744 s on 32 vCPUs (Intel Xeon).", "r²SCAN+rVV10 single point of a capacitor with spin in VASP (111 atoms): 5,104 s on 60 vCPUs (AMD EPYC).", "TASK single point of a capacitor in VASP (111 atoms): 3,593 s on 32 vCPUs (AMD EPYC).", "r²SCAN+rVV10 band edges and Berry phase of a crystal that repeats the film's middle in VASP (10 atoms): 128 s on 32 vCPUs (AMD EPYC)."]}